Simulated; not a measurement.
{"formula": "Zr6Co23", "space_group": "Fm-3m", "property": "plasma frequency and Fermi velocity", "method": {"name": "r²SCAN", "program": "The DFT code and BoltzTraP2 26.3.1", "known_error": "In our tests on 28 metals, its plasma frequencies missed the measured ones by 13% in the median and were mostly too high, most of all in the magnets Fe and FeSn, at 1.7 and 2.6 times the measured."}, "notes": ["BoltzTraP2 interpolated the bands from 364 irreducible k-points. The sums over the Fermi surface are at 300 K, without spin–orbit coupling. The plasma frequency is Drude's, unscreened. All electrons are taken to have one mean free path λ, which isn't calculated. Correlations that make electrons heavier are left out.", "These are the figures of the magnetic order that is given, and can change much with that order.", "The remaining notes are on the crystal's structure and ground state.", "r²SCAN can give a metal moments that are too large, or that the real one lacks, and can choose the wrong order."], "values": {"plasma_frequency_eV": 2.12, "rms_fermi_velocity_1e5_m_per_s": 1.83, "resistivity_times_mean_free_path_1e-16_ohm_m2": 23.6, "spin_polarisation_of_current_percent": 56}, "structure": {"cell": {"a": 11.482}, "sites": [["Zr", "24e", 0.2884, 0, 0], ["Co", "4a", 0, 0, 0], ["Co", "24d", 0, 0.25, 0.25], ["Co", "32f", 0.1221, 0.1221, 0.1221], ["Co", "32f", 0.3259, 0.3259, 0.3259]], "relaxed_in": "r²SCAN", "starting_structure": "a measured one from the Crystallography Open Database"}, "ground_state": {"method": "r²SCAN", "program": "dft", "energy_above_hull_meV_per_atom": 0, "magnetic_order": "ferromagnetic"}, "notes_on_the_results": {"notes": ["The mean plasma frequency is 1.87 eV for the majority spin and 1.00 eV for the minority spin, which add in squares. In these sums the two spins have 0.26 and 0.41 states per eV and atom, with root-mean-square velocities of 2.60 and 1.09 × 10⁵ m/s. With one relaxation time, the current's spin polarisation is 56%, in favour of the majority spin."]}, "run_times": {"this_property": ["r²SCAN single point with band energies, 15 runs (29 atoms, 6×6×6 k-mesh, spin-polarised): from 43 s (bands at 29 k-points) to 3.0 min (bands at 160 k-points) on 16 vCPUs (AMD EPYC), summing to 30 min.", "BoltzTraP2, band interpolation and Boltzmann transport, 5 runs (29 atoms): from 6 s (34 bands, 29 irreducible k-points) to 17 s (34 bands, 364 irreducible k-points) on 4 vCPUs (Intel Xeon), summing to 43 s.", "Together these used 8.0 vCPU-hours."]}}